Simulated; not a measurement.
{"formula": "KMn(CO3)F", "space_group": "P-6c2", "property": "relaxed structure and formation energy", "method": {"name": "r²SCAN+U (U = 1.7 eV on Mn)", "program": "dft", "known_error": "On oxides and halides with a U in our tests, it missed measured formation enthalpies by 0.03 eV per atom and volumes by 1% on average. Its competing phases and elements may have used any of our builds. Put on one zero, their energies agreed within 0.13 meV per atom in nine of ten, but about one magnetic run in fifty ended in another state."}, "notes": ["A learned potential took the relaxation's first steps, and DFT finished it. No distortion of lower symmetry was looked for, except any that an order of spins or orbitals brings, so the crystal may be unstable against one.", "The hull is built from a list of measured and predicted phases of these elements, in the same method. Most of those were relaxed by a learned potential and then loosely by DFT, which in a few left the potential's cell as it was.", "The energies of the metals with a U, and of O₂, F₂ and Cl₂, each have a shift that is fitted to measured formation enthalpies.", "In our tests on fluorides of Cr and Co, the method favoured the metal's higher valence by about 0.2 eV per metal atom, which bears on the energy above the hull.", "Our list of phases has no other structure of this formula, so none was compared.", "Its gap is called direct or indirect in the zone of the magnetic cell, which is twice as large as the crystal's primitive cell and folds its bands.", "In our tests on oxides of divalent Mn or Ni, the gap in r²SCAN with a U was mostly too narrow, by up to 1.8 eV.", "r²SCAN+U can choose the wrong magnetic order, or give one to a crystal that really has none."], "structure": {"cell": {"a": 5.118, "c": 8.456}, "sites": [["K", "2a", 0, 0, 0], ["Mn", "2d", "1/3", "2/3", 0.25], ["C", "2f", "2/3", "1/3", 0.25], ["O", "6k", 0.3949, 0.1094, 0.25], ["F", "2c", "1/3", "2/3", 0]], "relaxed_in": "r²SCAN+U (U = 1.7 eV on Mn)", "before_relaxation": {"source": "a calculated one from the Open Quantum Materials Database", "space_group": "P-6c2", "cell": {"a": 5.089, "c": 8.347}, "sites": [["K", "2a", 0, 0, 0], ["Mn", "2d", "1/3", "2/3", 0.25], ["C", "2f", "2/3", "1/3", 0.25], ["O", "6k", 0.3904, 0.1097, 0.25], ["F", "2c", "1/3", "2/3", 0]]}}, "values": {"formation_energy_eV_per_atom": -2.189, "energy_above_hull_meV_per_atom": 0, "band_gap_eV": 4.19, "gap_is_direct": false, "least_direct_gap_eV": 4.31, "density_g_per_cm3": 3.0, "volume_Å3_per_atom": 13.7, "magnetic_order": "antiferromagnetic", "kind_of_order_is_decided_in_this_method": true, "net_moment_μB_per_formula_unit": 0.0, "dimensions_of_bonding": 3, "is_polar": false, "nearest_neighbours_Å": {"C–O": 1.29, "Mn–F": 2.11, "K–O": 2.78}, "neighbours": {"K": "6 O at 2.78 Å and 3 F at 2.95 Å", "Mn": "2 F at 2.11 Å and 3 O at 2.13 Å [MnF₂O₃ trigonal bipyramid]", "C": "3 O at 1.29 Å", "O": "1 C at 1.29 Å, 1 Mn at 2.13 Å (C–O–Mn 118°) and 2 K at 2.78 Å", "F": "2 Mn at 2.11 Å (180° apart) and 3 K at 2.95 Å"}, "shortest_distances_of_other_pairs_Å": {"K–Mn": 3.63}, "lowest_mixture_of_other_formulas": [{"formula": "K2Mn(CO3)2", "space_group": "R-3m", "share_of_atoms": 0.524, "formation_energy_eV_per_atom": -1.939, "structure_is_from": "OQMD"}, {"formula": "MnCO3", "space_group": "R-3c", "share_of_atoms": 0.238, "formation_energy_eV_per_atom": -1.855, "structure_is_from": "the Materials Project"}, {"formula": "KMnF3", "space_group": "Pm-3m", "share_of_atoms": 0.238, "formation_energy_eV_per_atom": -3.035, "structure_is_from": "the Materials Project"}], "energy_above_that_mixture_meV_per_atom": -9}, "notes_on_the_results": {"notes": ["Through its 3 O and 2 F, Mn shares corners with 2 Mn (Mn–F–Mn 180°) and 3 C. Through its 3 O, C shares corners with 3 Mn. That count leaves out K.", "The formation energy is relative to bcc K, Mn's fitted energy, graphite, O₂'s fitted energy and F₂'s fitted energy.", "The relaxed crystal is itself among the listed phases, one from our own calculations.", "Occupations of the d shells' natural orbitals, out of 1 for each spin, with U = 1.7 eV on Mn: Mn, majority 1.00 × 2, 0.99 × 3 and minority 0.08, 0.05 × 2, 0.03 × 2."]}, "run_times": {"relaxation_and_ground_state": ["r²SCAN+U single point, 8 runs (14 atoms, spin-polarised): from 7 s (75 k-points, light settings) to 19 s (320 k-points) on 4 vCPUs (AMD EPYC), summing to 99 s.", "r²SCAN+U single point, 6 runs (spin-polarised): from 6 s (28 atoms, 50 k-points, light settings) to 44 s (28 atoms, 160 k-points) on 16 vCPUs, summing to 2.3 min.", "r²SCAN+U relaxation (14 atoms, 75 k-points, spin-polarised, 5 steps): 10 s on 16 vCPUs (AMD EPYC).", "r²SCAN+U single point with band energies, 2 runs (28 atoms, 160 k-points, spin-polarised): 39 s (bands at 15 k-points) and 53 s (bands at 55 k-points) on 16 vCPUs (AMD EPYC).", "Together these used 70 vCPU-minutes."]}}